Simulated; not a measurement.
{"formula": "HgCdTe2", "space_group": "Pnma", "property": "effective masses", "method": {"name": "r²SCAN+rVV10 without spin–orbit coupling or phonons, as the bare bands' conductivity masses, averaged over each edge's carriers at 300 K", "program": "The DFT code and BoltzTraP2 26.3.1", "known_error": "In our tests against HSE06 with spin–orbit coupling, r²SCAN's mean masses were 8% off for the electrons of 12 semiconductors and 13% off for the holes of nine, which were mostly too light."}, "notes": ["A carrier's mass is the harmonic mean over directions.", "The distance to the next band is the least at one k-point, among the states within 0.1 eV of the edge.", "Spin–orbit coupling on its heavy atoms can change the masses markedly.", "The remaining notes are on the crystal's structure and ground state.", "Without spin–orbit coupling, a narrow gap in r²SCAN+rVV10 of a compound of Sb, Te, Hg or Tl can be too wide as well as too narrow.", "With spin–orbit coupling a gap in r²SCAN+rVV10 is usually too narrow, so it needn't be nearer the real one than the gap without."], "caution": "The crystal's structure or ground state is in some doubt; see the notes after the results.", "values": {"electron_mass_mₑ": 0.16, "electron_masses_by_direction_mₑ": {"along b": 0.11, "along a": 0.18, "along c": 0.24}, "electron_density_of_states_mass_mₑ": 0.16, "effective_density_of_conduction_states_at_300_K_per_cm3": 1.6e+18, "conduction_bottom_at": "Γ", "distance_to_the_next_conduction_band_eV": 0.46, "hole_mass_mₑ": 0.34, "hole_masses_by_direction_mₑ": {"along b": 0.13, "along a": 1.3, "along c": 1.8}, "hole_density_of_states_mass_mₑ": 0.63, "effective_density_of_valence_states_at_300_K_per_cm3": 1.3e+19, "valence_top_at": "Γ", "distance_to_the_next_valence_band_eV": 0.11}, "structure": {"cell": {"a": 11.419, "b": 4.554, "c": 12.322}, "sites": [["Hg", "4c", 0.1247, 0.25, 0.1047], ["Cd", "4c", 0.045, 0.25, 0.6333], ["Te", "4c", 0.3547, 0.25, 0.0361], ["Te", "4c", 0.5066, 0.25, 0.6458]], "relaxed_in": "r²SCAN+rVV10", "starting_structure": "a calculated one from the Alexandria database"}, "ground_state": {"method": "r²SCAN+rVV10", "program": "dft", "energy_above_hull_meV_per_atom": 126, "magnetic_order": "none"}, "notes_on_the_results": {"notes": ["The remaining notes are on the crystal's structure and ground state.", "Another structure of this formula, one from the Materials Project in space group R3m, lies 122 meV per atom below the crystal.", "The ground state's band edges weren't searched for again with spin–orbit coupling, so its gap with that may be too wide."]}, "run_times": {"this_property": ["r²SCAN+rVV10 single point with band energies, 6 runs (16 atoms, 40 k-points): from 16 s (bands at 24 k-points) to 62 s (bands at 320 k-points) on 16 vCPUs (AMD EPYC), summing to 4.0 min.", "BoltzTraP2, band interpolation and Boltzmann transport (16 atoms, 5 bands, 440 irreducible k-points): 6 s on 4 vCPUs (AMD EPYC).", "Together these used 65 vCPU-minutes."]}}